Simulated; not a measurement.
{"formula": "La2NiIn8", "space_group": "P4/mmm", "property": "relaxed structure and formation energy", "method": {"name": "r²SCAN", "program": "dft", "known_error": "On alloys and other crystals with few anions or none in our tests, it missed measured formation enthalpies by 0.05 eV per atom and volumes by 1.5% on average. Its competing phases and elements may have used any of our builds. Put on one zero, their energies agreed within 0.13 meV per atom in nine of ten, but about one magnetic run in fifty ended in another state."}, "notes": ["A learned potential took the relaxation's first steps, and DFT finished it. No distortion of lower symmetry was looked for, except any that an order of spins or orbitals brings, so the crystal may be unstable against one.", "The hull is built from a list of measured and predicted phases of these elements, in the same method. Most of those were relaxed by a learned potential and then loosely by DFT, which in a few left the potential's cell as it was.", "In our tests the cohesive energies of 22 transition metals missed by 0.4 eV per atom on average, and a compound carries its elements' errors in proportion.", "The states at the Fermi level are averaged over about 0.1 eV.", "A label such as In1 counts that element's sites, in the structure's order.", "The formation energy is relative to double hcp La, ferromagnetic fcc Ni and tetragonal In.", "Our list of phases has no other structure of this formula, so none was compared."], "structure": {"cell": {"a": 4.706, "c": 12.372}, "sites": [["La", "2g", 0, 0, 0.306], ["Ni", "1a", 0, 0, 0], ["In", "2e", 0, 0.5, 0.5], ["In", "2h", 0.5, 0.5, 0.3044], ["In", "4i", 0, 0.5, 0.1166]], "relaxed_in": "r²SCAN", "before_relaxation": {"source": "a calculated one from the Alexandria database", "space_group": "P4/mmm", "cell": {"a": 4.732, "c": 12.505}, "sites": [["La", "2g", 0, 0, 0.3042], ["Ni", "1a", 0, 0, 0], ["In", "2e", 0, 0.5, 0.5], ["In", "2h", 0.5, 0.5, 0.3085], ["In", "4i", 0, 0.5, 0.1169]]}}, "values": {"formation_energy_eV_per_atom": -0.482, "energy_above_hull_meV_per_atom": 8, "cohesive_energy_eV_per_atom": 3.36, "band_gap_eV": 0.0, "states_at_fermi_level_per_eV_per_atom": 0.43, "unenhanced_sommerfeld_coefficient_mJ_per_K2_per_mol_of_atoms": 1.01, "density_g_per_cm3": 7.61, "volume_Å3_per_atom": 24.91, "magnetic_order": "none", "dimensions_of_bonding": 3, "is_polar": false, "nearest_neighbours_Å": {"Ni–In": 2.76, "In–In": 2.89, "La–In": 3.32}, "neighbours": {"La": "12 In (4 at 3.32, 4 at 3.33 and 4 at 3.36 Å)", "Ni": "8 In at 2.76 Å [cube]", "In1": "8 In (4 at 3.33 and 4 at 3.38 Å) and 4 La at 3.36 Å [cuboctahedron]", "In2": "8 In (4 at 3.31 and 4 at 3.38 Å) and 4 La at 3.33 Å [cuboctahedron]", "In3": "2 Ni at 2.76 Å, 7 In (1 at 2.89, 2 at 3.31 and 4 at 3.33 Å) and 2 La at 3.32 Å"}, "shortest_distances_of_other_pairs_Å": {"La–Ni": 3.79}, "lowest_mixture_of_other_formulas": [{"formula": "LaIn3", "space_group": "P6_3/mmc", "share_of_atoms": 0.636, "formation_energy_eV_per_atom": -0.598, "structure_is_by_analogy": true}, {"formula": "Ni3In7", "space_group": "Im-3m", "share_of_atoms": 0.227, "formation_energy_eV_per_atom": -0.183, "structure_is_from": "the Materials Project"}, {"formula": "LaNiIn4", "space_group": "Cmcm", "share_of_atoms": 0.136, "formation_energy_eV_per_atom": -0.494, "structure_is_from": "the Materials Project"}], "energy_above_that_mixture_meV_per_atom": 8}, "notes_on_the_results": {"notes": ["The relaxed crystal is itself among the listed phases, one from Alexandria.", "No lower state came from starting with parallel or opposed spins."]}, "run_times": {"relaxation_and_ground_state": ["The learned potential PET-OMat, first guess at the structure, which DFT may not use (11 atoms): 8 s on 4 vCPUs (AMD EPYC).", "r²SCAN single point, 5 runs (11 atoms): from 9 s (128 k-points, light settings) to 21 s (128 k-points, spin-polarised, light settings) on 4 vCPUs (AMD EPYC), summing to 77 s.", "r²SCAN single point, 3 runs (22 atoms, 64 k-points, spin-polarised, light settings): 10 to 14 s each on 16 vCPUs (AMD EPYC), summing to 36 s.", "r²SCAN relaxation, 2 runs (11 atoms): 9 s (128 k-points, 5 steps) and 13 s (324 k-points, 4 steps) on 16 vCPUs (AMD EPYC).", "r²SCAN single point with band energies (11 atoms, 196 k-points, bands at 104 k-points): 12 s on 16 vCPUs (AMD EPYC).", "Together these used 24 vCPU-minutes."]}}